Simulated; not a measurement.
{"formula": "Rb2AgCeBr6", "space_group": "P2_1/c", "property": "relaxed structure and formation energy", "method": {"name": "r²SCAN+U (U = 1 eV on Ce)", "program": "dft", "known_error": "On oxides and halides of Ce and uranium in our tests, it missed measured formation enthalpies by 0.04 eV per atom on average."}, "notes": ["A learned potential took the relaxation's first steps, and DFT finished it. No distortion of lower symmetry was looked for, except any that an order of spins or orbitals brings, so the crystal may be unstable against one.", "The hull is built from a list of measured and predicted phases of these elements, in the same method. Most of those were relaxed by a learned potential and then loosely by DFT, which in a few left the potential's cell as it was.", "The energies of the metals with a U, and of O₂, F₂ and Cl₂, each have a shift that is fitted to measured formation enthalpies.", "A label such as Br1 counts that element's sites, in the structure's order.", "The formation energy is relative to bcc Rb, fcc Ag, Ce's fitted energy and solid Br₂.", "The electrons with a U may settle in several states, and this is the lowest that a search found in this cell. The moment on Ce is the spin alone, without the orbital moment, which opposes the spin and is usually larger.", "In our tests on UO₂, CeO₂ and CeF₃, the gap in r²SCAN+U was about 1 to 3 eV too narrow (against the measured gaps in Chen and Kaltsoyannis, J. Phys. Chem. C 126, 11426, 2022; Lukens et al., Chemical Science, 2023; and Itoh et al., Journal of Luminescence, 2009).", "r²SCAN+U can choose the wrong magnetic order, or give one to a crystal that really has none."], "caution": "Some of these results are doubtful; see the notes after them.", "values": {"formation_energy_eV_per_atom": -1.809, "energy_above_hull_meV_per_atom": 23, "band_gap_eV": 2.09, "gap_is_direct": true, "least_direct_gap_eV": 2.09, "density_g_per_cm3": 4.21, "volume_Å3_per_atom": 35.44, "magnetic_order": "ferromagnetic", "kind_of_order_is_decided_in_this_method": false, "net_moment_μB_per_formula_unit": 1.0, "dimensions_of_bonding": 3, "is_polar": false, "nearest_neighbours_Å": {"Ag–Br": 2.84, "Ce–Br": 2.91, "Rb–Br": 3.47}, "neighbours": {"Rb": "8 Br at 3.47 to 3.87 Å [1 more Br at 4.43 Å]", "Ag": "6 Br (2 at 2.84, 2 at 2.90 and 2 at 2.92 Å) [AgBr₆ octahedron]", "Ce": "6 Br (2 at 2.91 and 4 at 2.92 Å) [CeBr₆ octahedron]", "Br1": "1 Ce at 2.92 Å, 1 Ag at 2.92 Å and 3 Rb (1 at 3.47, 1 at 3.68 and 1 at 3.81 Å)", "Br2": "1 Ag at 2.90 Å, 1 Ce at 2.92 Å and 3 Rb (1 at 3.49, 1 at 3.70 and 1 at 3.87 Å)", "Br3": "1 Ag at 2.84 Å, 1 Ce at 2.91 Å and 2 Rb at 3.48 Å"}, "lowest_mixture_of_other_formulas": [{"formula": "Rb2CeBr5", "space_group": "Pnma", "share_of_atoms": 0.8, "formation_energy_eV_per_atom": -2.176, "structure_is_from": "the Materials Project"}, {"formula": "AgBr", "space_group": "Fm-3m", "share_of_atoms": 0.2, "formation_energy_eV_per_atom": -0.456, "structure_is_from": "the Materials Project"}], "energy_above_that_mixture_meV_per_atom": 23}, "structure": {"cell": {"a": 7.779, "b": 8.15, "c": 13.534, "beta": 124.31}, "sites": [["Rb", "4e", 0.2252, 0.0707, 0.7484], ["Ag", "2a", 0, 0, 0], ["Ce", "2d", 0.5, 0, 0.5], ["Br", "4e", 0.1528, 0.2002, 0.4566], ["Br", "4e", 0.2613, 0.701, 0.4588], ["Br", "4e", 0.3312, 0.0147, 0.2461]], "relaxed_in": "r²SCAN+U (U = 1 eV on Ce)", "before_relaxation": {"source": "a calculated one from the Alexandria database", "space_group": "P2_1/c", "cell": {"a": 7.921, "b": 8.207, "c": 13.69, "beta": 124.81}, "sites": [["Rb", "4e", 0.2289, 0.0641, 0.7482], ["Ag", "2a", 0, 0, 0], ["Ce", "2d", 0.5, 0, 0.5], ["Br", "4e", 0.1602, 0.2034, 0.4561], ["Br", "4e", 0.2568, 0.7069, 0.4578], ["Br", "4e", 0.3325, 0.0171, 0.2472]]}}, "notes_on_the_results": {"notes": ["Another state ties with parallel spins, which are shown by convention.", "Through its 6 Br, Ag shares corners with 6 Ce. Through its 6 Br, Ce shares corners with 6 Ag. That count leaves out Rb.", "Another structure of this formula, one from the Materials Project in space group Fm-3m, lies 30 meV per atom above the crystal.", "The magnetic order is undecided, since the lowest states are too close to rank with confidence. The spins lie 7.8 Å or more apart and hardly couple, so they would be paramagnetic at all but the lowest temperatures.", "Occupations of the f shells' natural orbitals, out of 1 for each spin, with U = 1 eV on Ce: Ce, majority 1.00, 0.04 × 2, 0.03, 0.01 × 3 and minority 0.02 × 3, 0.01 × 3, 0.00.", "The band gap is direct, at the zone-boundary point k = (0, 0.5, 0.5). Both edges of the gap belong to the majority spin. The valence bands are as high at Γ, to within 0.01 eV. Here k is in the reciprocal axes of the conventional cell."]}, "run_times": {"relaxation_and_ground_state": ["The learned potential PET-MAD, first guess at the structure, which DFT may not use (20 atoms): 8 s on 4 vCPUs (AMD EPYC).", "r²SCAN+U single point, 9 runs (spin-polarised): from 23 s (20 atoms, 18 k-points) to 66 s (40 atoms, 8 k-points, light settings) on 16 vCPUs, summing to 6.0 min.", "r²SCAN+U single point, 4 runs (20 atoms, light settings): from 47 s to 74 s (both of those: 8 k-points, spin-polarised) on 4 vCPUs (Intel Xeon), summing to 4.3 min.", "r²SCAN+U search for the lowest filling of the orbitals, 2 runs (20 atoms, 4 k-points, spin-polarised, light settings): 44 s to 4.5 min each on 4 vCPUs (Intel Xeon).", "r²SCAN+U relaxation, 3 runs (20 atoms, spin-polarised): from 3.2 min to 7.3 min (both of those: 60 k-points, 2 steps) on 16 vCPUs (Intel Xeon), summing to 15 min.", "r²SCAN+U single point with band energies, 2 runs (20 atoms, 60 k-points, spin-polarised): 92 s (bands at 58 k-points) and 2.0 min (bands at 37 k-points) on 16 vCPUs (Intel Xeon).", "Together these used 7.1 vCPU-hours."]}}